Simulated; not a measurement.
{"formula": "C13H10BrN5O8", "space_group": "P1", "property": "effective masses", "method": {"name": "r²SCAN+rVV10 without spin–orbit coupling or phonons, as the bare bands' conductivity masses, averaged over each edge's carriers at 300 K", "program": "The DFT code and BoltzTraP2 26.3.1"}, "notes": ["A carrier's mass is the harmonic mean over directions.", "The distance to the next band is the least at one k-point, among the states within 0.1 eV of the edge.", "Values are capped at 50 mₑ. A heavier mass is only rough, and the interpolation's noise can make it far too light.", "Coordinates of k are in the reciprocal axes of the conventional cell.", "The remaining notes are on the crystal's structure and ground state.", "In a crystal of molecules, the gap in r²SCAN+rVV10 was typically 35 to 45% narrower than by G₀W₀ in our tests."], "caution": "The crystal's structure or ground state is in some doubt; see the notes after the results.", "structure": {"cell": {"a": 4.655, "b": 6.941, "c": 12.134, "alpha": 91.05, "beta": 94.6, "gamma": 100.18}, "sites": [["C", "1a", 0, 0, 0], ["C", "1a", -0.0043, 0.4297, 0.1846], ["C", "1a", 0.046, 0.499, 0.7836], ["C", "1a", 0.0702, 0.3586, 0.7031], ["C", "1a", 0.2077, 0.6103, 0.3606], ["C", "1a", 0.1797, 0.4478, 0.2801], ["C", "1a", 0.7163, 0.627, 0.6554], ["C", "1a", 0.8054, 0.7855, 0.8402], ["C", "1a", 0.821, 0.7244, 0.2369], ["C", "1a", 0.8189, 0.5682, 0.1627], ["C", "1a", 0.8642, 0.6347, 0.7594], ["C", "1a", 0.9191, 0.3562, 0.5998], ["C", "1a", 1.0032, 0.7417, 0.3325], ["H", "1a", -0.0141, 0.3067, 0.1279], ["H", "1a", 0.1629, 0.4986, 0.8646], ["H", "1a", 0.2144, 0.807, 0.9148], ["H", "1a", 0.1208, 0.1391, -0.0265], ["H", "1a", 0.5708, 0.7262, 0.6299], ["H", "1a", 0.6271, 0.4931, 0.505], ["H", "1a", 0.6787, 0.8302, 0.2208], ["H", "1a", 0.7721, 0.0131, 1.0059], ["H", "1a", 0.9241, 0.2498, 0.5336], ["H", "1a", 1.0999, 0.9683, 0.0803], ["O", "1a", 0.3938, 0.641, 0.4411], ["O", "1a", 0.3795, 0.1888, 0.2198], ["O", "1a", 0.4487, 0.6602, 0.0515], ["O", "1a", 0.5702, 0.8458, 0.8286], ["O", "1a", 0.466, 0.2802, 0.3923], ["O", "1a", 0.6357, 0.414, -0.004], ["O", "1a", 0.8896, 0.0431, 0.3712], ["O", "1a", 1.0556, 0.886, 0.5074], ["N", "1a", 0.0144, 0.8435, 0.9215], ["N", "1a", 0.3535, 0.2968, 0.2986], ["N", "1a", 0.6237, 0.5458, 0.0641], ["N", "1a", 0.7498, 0.4913, 0.5804], ["N", "1a", 0.9843, 0.9013, 0.4089], ["Br", "1a", 0.2962, 0.165, 0.7368]], "relaxed_in": "r²SCAN+rVV10", "starting_structure": "a measured one from the Crystallography Open Database"}, "values": {"electron_mass_mₑ": 3.6, "electron_masses_by_direction_mₑ": {"along a": 1.2, "at 27° from the normal to the ac plane": 41, "at 2° from [01−1]": "over 50"}, "electron_density_of_states_mass_mₑ": 5.5, "effective_density_of_conduction_states_at_300_K_per_cm3": 3.2e+20, "conduction_bottom_at": "zone-boundary point k = (0.5, −0.5, 0)", "distance_to_the_next_conduction_band_eV": 0.27, "hole_mass_mₑ": 4.2, "hole_masses_by_direction_mₑ": {"at 2° from a": 1.5, "at 2° from the normal to the ac plane": 19, "normal to the ab plane": "over 50"}, "hole_density_of_states_mass_mₑ": 5.8, "effective_density_of_valence_states_at_300_K_per_cm3": 3.5e+20, "valence_top_at": "zone-boundary point k = (0.5, −0.5, 0)", "distance_to_the_next_valence_band_eV": 0.22}, "ground_state": {"method": "r²SCAN+rVV10", "program": "dft", "energy_above_hull_meV_per_atom": 483, "magnetic_order": "none"}, "notes_on_the_results": {"notes": ["Electrons, whose edge lies at the zone-boundary point k = (0.5, −0.5, 0): 1.25 mₑ along a, 41.4 at 27° from the normal to the ac plane and 63 at 2° from [01−1], with a harmonic mean of 3.56. Their density-of-states mass, with all bands and valleys, is 5.46 mₑ. At the edge's own wavevector, the next band lies 0.45 eV higher. Among the states within 0.1 eV of the edge, that vertical distance falls to about 0.27 eV.", "Holes, whose edge lies at the zone-boundary point k = (0.5, −0.5, 0): 1.52 mₑ at 2° from a, 19.4 at 2° from the normal to the ac plane and 8200 normal to the ab plane, with a harmonic mean of 4.22. Their density-of-states mass, with all bands and valleys, is 5.81 mₑ. At the edge's own wavevector, the next band lies 0.31 eV lower. Among the states within 0.1 eV of the edge, that vertical distance falls to about 0.22 eV.", "The remaining notes are on the crystal's structure and ground state.", "The crystal's relaxation moved far from the starting structure.", "Its volume ends 7% smaller than in the measured structure from which it began. The calculation leaves out thermal and zero-point expansion."], "on_the_method": {"known_error": "We have no test on crystals of molecules or on bands as narrow as its electrons' and holes', whose masses depend strongly on the functional, and whose real carriers often hop as small polarons."}}, "run_times": {"this_property": ["r²SCAN+rVV10 single point with band energies, 6 runs (37 atoms, 30 k-points): from 8 s (bands at 1 k-point) to 87 s (bands at 320 k-points) on 16 vCPUs, summing to 3.8 min.", "BoltzTraP2, band interpolation and Boltzmann transport (37 atoms, 4 bands, 594 irreducible k-points): 7 s on 4 vCPUs (AMD EPYC).", "Together these used 61 vCPU-minutes."]}}